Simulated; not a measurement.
{"formula": "AlAs", "space_group": "F-43m", "property": "relaxed structure and ground state", "method": {"name": "BLYP", "program": "dft", "in_general": "The crystal is relaxed with density functional theory in a plane-wave PAW code, using BLYP, a GGA functional, with spin. DFT starts from a learned potential's guess (PET-MAD or PET-OMat) where that lies near the starting structure, and from the starting structure too where the guess goes far. A few collinear magnetic orders are tried wherever a moment survives, and the relaxation keeps the starting symmetry unless such an order lowers it. All this is at 0 K, for perfectly ordered crystals, without zero-point energy, spin–orbit coupling, a Hubbard U or long-range dispersion forces."}, "structure": {"cell": {"a": 5.796}, "sites": [["Al", "4a", 0, 0, 0], ["As", "4c", 0.25, 0.25, 0.25]], "relaxed_in": "BLYP", "starting_structure": "a measured one from the Crystallography Open Database", "before_relaxation": {"space_group": "F-43m", "cell": {"a": 5.661}, "sites": [["Al", "4a", 0, 0, 0], ["As", "4c", 0.25, 0.25, 0.25]]}}, "values": {"volume_Å3_per_atom": 24.33, "density_g_per_cm3": 3.48, "formation_energy_eV_per_atom": -0.685, "band_gap_eV": 1.5, "least_direct_gap_eV": 1.5, "magnetic_order": "none"}, "measured": ["Measured at an unlisted temperature: a = 5.661 Å (Leszczynski et al., Crystal Research and Technology 27, 97, 1992; COD 1540257). The relaxed volume is 7.3% larger."], "notes_on_the_results": {"notes": ["Relaxed AlAs: space group F-43m, 2 atoms in the primitive cell, 24.33 Å³ per atom, 3.48 g/cm³", "Neighbours: Al has 4 As at 2.51 Å [AlAs₄ tetrahedron]. As has 4 Al at 2.51 Å.", "Formation energy: −0.685 eV per atom, from fcc Al (space group Fm-3m) and grey As (space group R-3m).", "Magnetism: no moments survive from a start with parallel spins.", "Band gap (BLYP): 1.50 eV, direct, at Γ."]}, "run_times": {"this_calculation": ["BLYP single point, 2 runs (2 atoms): 1 s (6×6×6 k-mesh, spin-polarised) and 1 s (9×9×9 k-mesh) on 4 vCPUs (Intel Xeon).", "BLYP relaxation (2 atoms, 6×6×6 k-mesh, 5 steps): 2 s on 4 vCPUs (Intel Xeon).", "BLYP single point with band energies, 2 runs (2 atoms, 6×6×6 k-mesh): 1 s (bands at 9 k-points) and 2 s (bands at 45 k-points) on 4 vCPUs (Intel Xeon).", "Together these used 28 vCPU-seconds."]}}